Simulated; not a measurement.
{"formula": "K2Sc2Bi2Se", "space_group": "I4/mmm", "property": "relaxed structure and formation energy", "method": {"name": "r²SCAN+rVV10", "program": "dft"}, "notes": ["A learned potential took the relaxation's first steps, and DFT finished it. No distortion of lower symmetry was looked for, except any that an order of spins or orbitals brings, so the crystal may be unstable against one.", "The values with spin–orbit coupling rest on a further run, with no atom moved. All the others leave it out.", "The hull is built from a list of measured and predicted phases of these elements, in the same method. Most of those were relaxed by a learned potential and then loosely by DFT, which in a few left the potential's cell as it was.", "In our tests the cohesive energies of 22 transition metals missed by 0.4 eV per atom on average, and a compound carries its elements' errors in proportion.", "Without spin–orbit coupling, which lowers free atoms of Tl, Pb, Bi and Po, the cohesive energy is too high.", "The states at the Fermi level are averaged over about 0.1 eV.", "The formation energy is relative to bcc K, hcp Sc (ferromagnetic in r²SCAN+rVV10, unlike the real metal; the moments lower that metal by about 40 meV per Sc atom), rhombohedral Bi and trigonal Se.", "Our list of phases has no other structure of this formula, so none was compared."], "values": {"formation_energy_eV_per_atom": -1.03, "energy_above_hull_meV_per_atom": 38, "cohesive_energy_eV_per_atom": 3.61, "band_gap_eV": 0.0, "states_at_fermi_level_per_eV_per_atom": 0.18, "unenhanced_sommerfeld_coefficient_mJ_per_K2_per_mol_of_atoms": 0.43, "density_g_per_cm3": 4.83, "volume_Å3_per_atom": 32.66, "magnetic_order": "none", "formation_energy_with_spin_orbit_eV_per_atom": -1.024, "band_gap_with_spin_orbit_eV": 0.0, "states_at_fermi_level_with_spin_orbit_per_eV_per_atom": 0.11, "dimensions_of_bonding": 3, "is_polar": false, "nearest_neighbours_Å": {"Sc–Se": 2.54, "Sc–Bi": 3.2, "K–Se": 3.23}, "neighbours": {"K": "1 Se at 3.23 Å and 5 Bi (1 at 3.70 and 4 at 3.81 Å)", "Sc": "2 Se at 2.54 Å (180° apart), 4 Bi at 3.20 Å and 4 Sc at 3.59 Å", "Bi": "4 Sc at 3.20 Å and 5 K (1 at 3.70 and 4 at 3.81 Å)", "Se": "4 Sc at 2.54 Å and 2 K at 3.23 Å"}, "shortest_distances_of_other_pairs_Å": {"Bi–Bi": 3.91}, "lowest_mixture_of_other_formulas": [{"formula": "K3ScBi2", "space_group": "Ibam", "share_of_atoms": 0.429, "formation_energy_eV_per_atom": -0.654, "structure_is_from": "Alexandria"}, {"formula": "KScSe2", "space_group": "R-3m", "share_of_atoms": 0.286, "formation_energy_eV_per_atom": -1.891, "structure_is_by_analogy": true}, {"formula": "ScBi", "space_group": "P6_3/mmc", "share_of_atoms": 0.286, "formation_energy_eV_per_atom": -0.864, "structure_is_from": "our own calculations"}], "energy_above_that_mixture_meV_per_atom": 38}, "structure": {"cell": {"a": 5.074, "c": 17.761}, "sites": [["K", "4e", 0, 0, 0.1817], ["Sc", "4c", 0, 0.5, 0], ["Bi", "4e", 0, 0, 0.3898], ["Se", "2a", 0, 0, 0]], "relaxed_in": "r²SCAN+rVV10", "before_relaxation": {"source": "a calculated one from the Alexandria database", "space_group": "I4/mmm", "cell": {"a": 5.115, "c": 18.058}, "sites": [["K", "4e", 0, 0, 0.1814], ["Sc", "4c", 0, 0.5, 0], ["Bi", "4e", 0, 0, 0.3906], ["Se", "2a", 0, 0, 0]]}}, "notes_on_the_results": {"notes": ["No moments survive from a start with parallel spins.", "It has no gap, as the valence and conduction bands overlap, by at least 0.49 eV.", "With spin–orbit coupling it has no gap, as the valence and conduction bands overlap by at least 0.13 eV. Without it there is none, as they overlap by at least 0.49 eV. The two overlaps come from different k-points, so a change in them needn't all be the coupling's."], "on_the_method": {"known_error": "On compounds with a large volume per atom in our tests, it missed measured formation enthalpies by 0.06 eV per atom and volumes by 1.7% on average. Its competing phases and elements may have used any of our builds. Put on one zero, their energies agreed within 0.13 meV per atom in nine of ten, but about one magnetic run in fifty ended in another state."}}, "run_times": {"relaxation_and_ground_state": ["The learned potential PET-MAD, first guess at the structure, which DFT may not use (7 atoms): 13 s on 4 vCPUs (Intel Xeon).", "r²SCAN+rVV10 single point, 4 runs (7 atoms): from 10 s (147 k-points, spin-polarised, light settings) to 14 s (392 k-points) on 4 vCPUs (Intel Xeon), summing to 46 s.", "r²SCAN+rVV10 relaxation (7 atoms, 200 k-points, 5 steps): 7 s on 16 vCPUs (Intel Xeon).", "r²SCAN+rVV10 single point with band energies, 2 runs (7 atoms, 243 k-points): 4 s (bands at 111 k-points) and 12 s (bands at 279 k-points) on 16 vCPUs.", "r²SCAN+rVV10 single point with band energies, 2 runs (7 atoms, 243 k-points): 11 s (bands at 15 k-points) and 16 s (bands at 13 k-points) on 4 vCPUs (Intel Xeon).", "r²SCAN+rVV10 single point with density of states (7 atoms, 147 k-points, 1,176-point k-mesh for the density of states): 10 s on 16 vCPUs (Intel Xeon).", "r²SCAN+rVV10+SOC single point with density of states (7 atoms, 147 k-points, 1,176-point k-mesh for the density of states): 25 s on 16 vCPUs (Intel Xeon).", "r²SCAN+rVV10+SOC single point with band energies (7 atoms, 147 k-points, bands at 11 k-points): 10 s on 16 vCPUs (Intel Xeon).", "Together these used 24 vCPU-minutes."]}}